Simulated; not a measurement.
{"formula": "K5AuAs2", "space_group": "P6_3/mmc", "property": "Seebeck coefficient against doping and temperature", "of": {"carriers": "holes"}, "method": {"name": "Boltzmann equation at a constant relaxation time, on HSE06's bands with spin–orbit coupling, as our own script fitted them to its levels and r²SCAN's", "program": "The DFT code and BoltzTraP2 26.3.1", "known_error": "In our tests on 16 doped crystals with gaps under 1 eV in r²SCAN, it missed 66 measured coefficients by 20 μV/K in the median, and nine in ten by under 70. Our checks add no k-points between the lines that a note describes, so a value can occasionally be off by several times what they show, above all where many bands cross near an edge, as in a supercell."}, "notes": ["Each mass is that of one parabolic band with as many holes and the same conductivity or Seebeck coefficient. Those are of the holes alone, and count the undoped crystal's own among them.", "The values without an axis are for grains of all orientations side by side.", "While one sign of carrier conducts, the coefficient depends on how the relaxation time changes with energy, and not on its length. The second set of values has scattering in proportion to the density of states, which in doped crystals missed measurements by more, nearly always falling short, and sometimes had the wrong sign.", "Doping only moves the Fermi level in the static crystal's bands, which is crude at 10²¹ per cm³. Phonon drag and polarons are left out, and whether the crystal can be so doped or so heated isn't calculated."], "caution": "Some of these results are doubtful; see the notes after them.", "values": {"net_doping_per_cm3": [1e+18, 1e+19, 1e+20, 1e+21], "seebeck_coefficient_microvolt_per_K": {"300 K": [738, 540, 345, 157], "600 K": [785, 588, 389, 187], "900 K": [-63, 580, 404, 201]}, "seebeck_coefficient_with_scattering_by_density_of_states_microvolt_per_K": {"300 K": [610, 413, 227, 125], "600 K": [685, 577, 383, 210], "900 K": [-616, null, 417, 236]}, "seebeck_coefficient_by_axis_microvolt_per_K": {"a": {"300 K": [753, 555, 360, 169], "600 K": [794, 597, 398, 195], "900 K": [116, 594, 409, 206]}, "c": {"300 K": [null, null, null, null], "600 K": [null, null, null, null], "900 K": [-472, null, null, null]}}, "conductivity_over_relaxation_time_1e18_per_ohm_m_s": {"300 K": [0.0078, 0.078, 0.76, 6.8], "600 K": [0.0059, 0.059, 0.58, 5.5], "900 K": [0.013, 0.051, 0.5, 4.7]}, "conductivity_over_relaxation_time_by_axis_1e18_per_ohm_m_s": {"a": {"300 K": [0.0091, 0.091, 0.9, 8.5], "600 K": [0.0076, 0.076, 0.75, 7.2], "900 K": [0.013, 0.067, 0.66, 6.3]}, "c": {"300 K": [null, null, null, null], "600 K": [null, null, null, null], "900 K": [0.012, null, null, null]}}, "undoped_seebeck_coefficient_microvolt_per_K": {"600 K": -736, "900 K": -503}, "undoped_seebeck_coefficient_with_scattering_by_density_of_states_microvolt_per_K": {"600 K": -801, "900 K": -522}, "undoped_seebeck_coefficient_by_axis_microvolt_per_K": {"a": {"600 K": -676, "900 K": -458}, "c": {"600 K": -818, "900 K": -564}}, "undoped_conductivity_over_relaxation_time_1e18_per_ohm_m_s": {"600 K": 0.00064, "900 K": 0.028}, "undoped_conductivity_over_relaxation_time_by_axis_1e18_per_ohm_m_s": {"a": {"600 K": 0.00056, "900 K": 0.024}, "c": {"600 K": 0.00082, "900 K": 0.037}}, "undoped_carriers_of_each_sign_per_cm3": {"600 K": 6200000000000000.0, "900 K": 2.9e+17}, "fermi_level_below_the_valence_band_top_eV": {"300 K": [-0.14, -0.08, -0.02, 0.05], "600 K": [-0.36, -0.24, -0.12, 0.01], "900 K": [-0.57, -0.4, -0.22, -0.03]}, "conductivity_mass_in_electron_masses": {"300 K": [3.6, 3.6, 3.7, 4.1], "600 K": [4.8, 4.8, 4.8, 5.2], "900 K": [5.7, 5.7, 5.7, 6.0]}, "seebeck_mass_in_electron_masses": {"300 K": [6.6, 6.6, 6.8, 6.5], "600 K": [4.8, 4.8, 4.8, 4.3], "900 K": [3.6, 3.6, 3.6, 3.2]}, "highest_power_factor_over_relaxation_time_1e10_W_per_m_K2_s": {"300 K": 17, "600 K": 19, "900 K": 19}, "doping_at_that_power_factor_per_cm3": {"300 K": 8e+20, "600 K": 9e+20, "900 K": 1e+21}, "seebeck_coefficient_at_that_power_factor_microvolt_per_K": {"300 K": 180, "600 K": 194, "900 K": 201}, "gap_of_these_bands_eV": 1.0}, "structure": {"cell": {"a": 5.676, "c": 19.194}, "sites": [["K", "2c", "1/3", "2/3", 0.25], ["K", "4e", 0, 0, 0.1484], ["K", "4f", "1/3", "2/3", 0.0494], ["Au", "2d", "1/3", "2/3", 0.75], ["As", "4f", "1/3", "2/3", 0.6207]], "relaxed_in": "r²SCAN+rVV10", "starting_structure": "a measured one from the Crystallography Open Database"}, "ground_state": {"method": "r²SCAN+rVV10", "program": "dft", "energy_above_hull_meV_per_atom": 0, "magnetic_order": "none"}, "notes_on_the_results": {"notes": ["The bands are r²SCAN's, corrected by a fit to HSE06's own levels at 33 k-points. Near the edges the fit misses a point that is left out of it by about 1 meV, on average.", "The bands have a gap of 1.00 eV, against a gap of 0.73 eV in r²SCAN with spin–orbit coupling.", "The sums count the calculated bands' states within 1.2 eV of the band edges, with BoltzTraP2's limit on the Fermi function's argument (fd._FD_XMAX) set to 60. For the second set, our script finds the mean squared velocity at each energy in bins of 0.005 meV, on up to eight randomly shifted k-meshes.", "BoltzTraP2 interpolated the bands from 180 k-points that symmetry leaves distinct, and misses further points near the edges by about 1 meV. The crystal's lattice planes lie up to 19.2 Å apart, so each k-point near a band edge was put on a line of 16 across the zone, at right angles to those planes. As a check, the sums were repeated with lines of half as many, and with a Fourier series that is smoother from one line to the next, each time with other random shifts. That changes the given tables of Seebeck coefficients and conductivities by 4% or less, with a coefficient's size taken as at least 86 μV/K and at most 500. Any that it changes by over 5%, or doesn't give, is null, as is an axis's coefficient wherever its conductivity is. So is any mass or power factor that rests on one, or itself changes by over 10%, or whose best doping isn't settled.", "The undoped crystal's own electrons and holes change the coefficient by 10 μV/K or more up to 10¹⁹ per cm³ at 900 K, and the second set's often at heavier doping and lower temperature too. Those values, of which some even have their sign reversed, hang on the gap, and on giving electrons and holes the same relaxation time.", "The undoped values hang on the gap, and the coefficient above all on the assumption that electrons and holes have the same relaxation time. At 600 K they hold only for a perfect crystal, since a real one's defects can outnumber so few carriers. At 300 K so few carriers cross the gap that they aren't given.", "The highest power factor is sought among the dopings of 10¹⁷ to 10²¹ per cm³ that give the coefficient the carriers' own sign, and leave the Fermi level within 0.5 eV of the gap. At 900 K it is still rising at one of those limits.", "The remaining notes are on the crystal's structure and ground state.", "At its size, the gap in r²SCAN+rVV10 is typically 20 to 40% too narrow, by our tests, and can be under half the real one."]}, "run_times": {"this_property": ["r²SCAN single point, 2 runs (16 atoms): 13 s (32 k-points) and 23 s (98 k-points) on 4 vCPUs (AMD EPYC).", "r²SCAN single point with band energies (16 atoms, 72 k-points, bands at 47 k-points): 14 s on 16 vCPUs (AMD EPYC).", "r²SCAN single point with band energies (16 atoms, 72 k-points, bands at 13 k-points): 30 s on 4 vCPUs (AMD EPYC).", "r²SCAN+SOC single point with band energies, 5 runs (16 atoms, 50 k-points): from 10 s (bands at 4 k-points) to 42 s (bands at 51 k-points) on 16 vCPUs, summing to 2.0 min.", "Gaussian-process model of a hybrid's correction to the bands, 3 runs: 1 s each on 4 vCPUs, summing to 3 s.", "HSE06+SOC single point with band energies, 4 runs (16 atoms, 9 k-points, light settings): from 84 s (bands at 6 k-points) to 3.3 min (bands at 9 k-points) on 32 vCPUs, summing to 10 min.", "r²SCAN+SOC single point with band energies, 2 runs (16 atoms, 50 k-points): 1.9 min (bands at 62 k-points) and 2.2 min (bands at 63 k-points) on 16 vCPUs (Intel Xeon).", "BoltzTraP2, band interpolation and Boltzmann transport, 3 runs (16 atoms, 11 bands): from 11 s (100 irreducible k-points) to 20 s (180 irreducible k-points) on 4 vCPUs (AMD EPYC), summing to 51 s.", "Together these used 7.4 vCPU-hours."]}}